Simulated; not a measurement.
{"formula": "CdZn3Se4", "space_group": "Amm2", "property": "shifts of the vibrations at Γ with pressure", "method": {"name": "harmonic modes at Γ, from force constants by displacements in r²SCAN+rVV10, in cells with 2% less and more volume, with the shape and atoms relaxed", "program": "The DFT code, with our own scripts for the modes and their slopes", "known_error": "In our tests on 14 insulators without moments, half of 62 measured slopes, all under 10 cm⁻¹ per GPa, were met within 0.4, and nine in ten within 1.1."}, "notes": ["A Grüneisen parameter is −d ln ν/d ln V, and a slope is that times the frequency over the bulk modulus, both at zero pressure and 0 K.", "Under 50 cm⁻¹ neither a Grüneisen parameter nor a slope counts as a value, since a small error in the forces can change them much.", "In our tests, two codes' Grüneisen parameters differed by up to 0.15 for lines above 170 cm⁻¹, and mostly by up to 0.4 for those from 90 to 150, and none under 90 was compared. For a line near 90 cm⁻¹ that pressure softens fast, they were −5.9 and −4.4.", "Polar modes are taken at their transverse frequencies.", "The remaining notes are on the crystal's structure and ground state.", "The gap in r²SCAN+rVV10 is typically 20 to 30% too narrow, by our tests."], "caution": "The crystal's structure or ground state is in some doubt; see the notes after the results.", "values": {"highest_mode_slope_cm-1_per_GPa": 5.9, "highest_mode_gruneisen_parameter": 1.7, "least_gruneisen_parameter_of_modes_from_50_cm-1": -1.7, "modes": [{"frequency_cm-1": 38, "symmetry": "B1", "allowed_in": "Raman and infrared", "gruneisen_parameter": null, "slope_cm-1_per_GPa": null, "kinetic_energy_and_motion": "Cd 47%, Se 37%, Zn 16%"}, {"frequency_cm-1": 45, "symmetry": "A1", "allowed_in": "Raman and infrared", "gruneisen_parameter": null, "slope_cm-1_per_GPa": null, "kinetic_energy_and_motion": "Se 43%, Zn 31%, Cd 26%"}, {"frequency_cm-1": 47, "symmetry": "B2", "allowed_in": "Raman and infrared", "gruneisen_parameter": null, "slope_cm-1_per_GPa": null, "kinetic_energy_and_motion": "Se 42%, Zn 33%, Cd 25%"}, {"frequency_cm-1": 50, "symmetry": "A2", "allowed_in": "Raman", "gruneisen_parameter": null, "slope_cm-1_per_GPa": null, "kinetic_energy_and_motion": "Zn 51%, Se 49%"}, {"frequency_cm-1": 62, "symmetry": "B2", "allowed_in": "Raman and infrared", "gruneisen_parameter": -1.7, "slope_cm-1_per_GPa": -1.7, "kinetic_energy_and_motion": "Zn 51%, Se 39%"}, {"frequency_cm-1": 66, "symmetry": "B1", "allowed_in": "Raman and infrared", "gruneisen_parameter": -1.3, "slope_cm-1_per_GPa": -1.4, "kinetic_energy_and_motion": "Zn 60%, Se 39%"}, {"frequency_cm-1": 158, "symmetry": "B2", "allowed_in": "Raman and infrared", "gruneisen_parameter": 0.6, "slope_cm-1_per_GPa": 1.5, "kinetic_energy_and_motion": "Zn 49%, Se 29%, Cd 21%"}, {"frequency_cm-1": 163, "symmetry": "A1", "allowed_in": "Raman and infrared", "gruneisen_parameter": 0.7, "slope_cm-1_per_GPa": 1.8, "kinetic_energy_and_motion": "Zn 45%, Se 32%, Cd 22%"}, {"frequency_cm-1": 184, "symmetry": "A1", "allowed_in": "Raman and infrared", "gruneisen_parameter": 1.2, "slope_cm-1_per_GPa": 3.5, "kinetic_energy_and_motion": "Zn 59%, Cd 24%, Se 17%"}, {"frequency_cm-1": 187, "symmetry": "A1", "allowed_in": "Raman and infrared", "gruneisen_parameter": 1.62, "slope_cm-1_per_GPa": 4.8, "kinetic_energy_and_motion": "Se 86%; stretches Zn–Se"}, {"frequency_cm-1": 189, "symmetry": "B1", "allowed_in": "Raman and infrared", "gruneisen_parameter": 2.23, "slope_cm-1_per_GPa": 6.7, "kinetic_energy_and_motion": "Se 55%, Zn 44%; stretches Zn–Se"}, {"frequency_cm-1": 192, "symmetry": "B1", "allowed_in": "Raman and infrared", "gruneisen_parameter": 1.42, "slope_cm-1_per_GPa": 4.3, "kinetic_energy_and_motion": "Se 59%, Cd 28%; stretches Cd–Se"}, {"frequency_cm-1": 193, "symmetry": "B2", "allowed_in": "Raman and infrared", "gruneisen_parameter": 2.0, "slope_cm-1_per_GPa": 6.1, "kinetic_energy_and_motion": "Se 56%, Zn 38%; stretches Zn–Se"}, {"frequency_cm-1": 198, "symmetry": "A1", "allowed_in": "Raman and infrared", "gruneisen_parameter": 1.69, "slope_cm-1_per_GPa": 5.3, "kinetic_energy_and_motion": "Zn 50%, Se 50%; stretches Zn–Se"}, {"frequency_cm-1": 199, "symmetry": "B2", "allowed_in": "Raman and infrared", "gruneisen_parameter": 1.78, "slope_cm-1_per_GPa": 5.6, "kinetic_energy_and_motion": "Se 59%, Zn 32%; stretches Zn–Se and Cd–Se"}, {"frequency_cm-1": 200, "symmetry": "B2", "allowed_in": "Raman and infrared", "gruneisen_parameter": 1.84, "slope_cm-1_per_GPa": 5.8, "kinetic_energy_and_motion": "Se 61%, Zn 33%; stretches Zn–Se"}, {"frequency_cm-1": 205, "symmetry": "A2", "allowed_in": "Raman", "gruneisen_parameter": 2.02, "slope_cm-1_per_GPa": 6.5, "kinetic_energy_and_motion": "Se 51%, Zn 49%; stretches Zn–Se"}, {"frequency_cm-1": 206, "symmetry": "A1", "allowed_in": "Raman and infrared", "gruneisen_parameter": 1.69, "slope_cm-1_per_GPa": 5.5, "kinetic_energy_and_motion": "Se 58%, Zn 33%; stretches Zn–Se and Cd–Se"}, {"frequency_cm-1": 208, "symmetry": "B1", "allowed_in": "Raman and infrared", "gruneisen_parameter": 1.94, "slope_cm-1_per_GPa": 6.4, "kinetic_energy_and_motion": "Se 59%, Zn 36%; stretches Zn–Se"}, {"frequency_cm-1": 215, "symmetry": "A1", "allowed_in": "Raman and infrared", "gruneisen_parameter": 1.57, "slope_cm-1_per_GPa": 5.3, "kinetic_energy_and_motion": "Se 63%, Zn 37%; stretches Zn–Se"}, {"frequency_cm-1": 219, "symmetry": "B2", "allowed_in": "Raman and infrared", "gruneisen_parameter": 1.7, "slope_cm-1_per_GPa": 5.9, "kinetic_energy_and_motion": "Se 63%, Zn 32%; stretches Zn–Se"}], "bulk_modulus_GPa": 63, "percent_change_of_axes_for_1_percent_of_volume": {"a": 0.35, "b": 0.33, "c": 0.31}}, "structure": {"cell": {"a": 4.057, "b": 8.147, "c": 11.548}, "sites": [["Cd", "2a", 0, 0, 0], ["Zn", "2a", 0, 0, 0.4969], ["Zn", "4e", 0.5, 0.2486, 0.2477], ["Se", "2b", 0.5, 0, 0.3722], ["Se", "2b", 0.5, 0, 0.8606], ["Se", "4d", 0, 0.2381, 0.6284]], "relaxed_in": "r²SCAN+rVV10", "starting_structure": "a calculated one from the Materials Project"}, "ground_state": {"method": "r²SCAN+rVV10", "program": "dft", "energy_above_hull_meV_per_atom": 19, "magnetic_order": "none"}, "notes_on_the_results": {"notes": ["A separate calculation of its harmonic spectrum, by frozen waves, found no imaginary mode at its own wavevectors.", "The remaining notes are on the crystal's structure and ground state.", "Another structure of this formula, one from the Materials Project in space group P-43m, lies 6 meV per atom below the crystal."]}, "run_times": {"this_property": ["r²SCAN+rVV10 relaxation in a fixed cell, 6 runs (8 atoms, 224 k-points): from 10 s (2 steps) to 18 s (4 steps) on 16 vCPUs (AMD EPYC), summing to 77 s.", "r²SCAN+rVV10 finite-difference Γ-point phonons with their ground state, 4 runs (8 atoms): from 98 s (120 k-points) to 4.4 min (432 k-points) on 16 vCPUs, summing to 14 min.", "Together these used 4.0 vCPU-hours."]}}